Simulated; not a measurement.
{"fragment": "AlI3", "formula": "AlI3", "covered_by": "Cl*, 12 in the cell, or 8.2 a nm²", "face": "θ-CuAl₂(001)", "about": "Part of a network of reactions for the thermal atomic layer deposition of CuAl2 on itself. The slab was cut from the crystal at rev-vdW-DF2's lattice (a = 6.044, c = 4.870 Å), and is 7.1 Å thick, with its lowest 55% of atoms held and Al outermost. In rev-vdW-DF2 it had the lowest surface energy of 29 endings of 9 low-index faces that aren't polar, each in its smallest cell, at chemical potentials midway between those of the film's equilibria with its two neighbouring solids. In rev-vdW-DF2's tests of this slab with Cl, CO and an adatom, a finer k-mesh than the energies' moved an energy of adsorption by up to 0.07 eV (5.8%), a wider cell (where the site was the same) by 0.02 eV (1.8%), and more held layers by 0.10 eV (8.0%), where the percentages are of those energies' mean size. The film is taken to be this form of the crystal, though it may grow in another, or be amorphous.", "method": "Plane-wave PAW DFT in our DFT code. rev-vdW-DF2 made the structures and vibrations, from starts that learned potentials proposed, and r²SCAN+rVV10, optB88-vdW and RPBE are single points on those structures. optB88-vdW is close kin to rev-vdW-DF2, so their agreement shows little. RPBE has no dispersion, so it binds large fragments too weakly, to the slab and to each other. A star marks what is adsorbed. Energies are electronic, with no zero-point energy unless they say so. PET-MAD ran with D3 dispersion. The slab is Al64Cu24, with its lowest 48 atoms held, in a cell of 1.46 nm² by 27.5 Å, with a dipole correction. Its k-mesh is 3×3 for structures and 3×3 for energies, which are extrapolated from a Gaussian smearing of 0.2 eV. Each energy had a search for lower electronic states. rev-vdW-DF2's also tested for a magnet, and the other methods have spin only where it found one. In a bond or a structure the slab's atoms are marked (s) and the layer's (l), and z is from the slab's highest atom under the layer alone. Atoms count as bonded within 1.22 times the sum of their covalent radii plus 0.1 Å, and hollows of different stacking aren't told apart. Wavenumbers are with the slab held still, so by the reduced mass the stretch of a bond to one of its atoms is too low, by up to about half where that atom is much the lighter. The layer is held still too, so the stretch of a heavy atom's bond to one of its light atoms can be several times too low. The layer's copies are spectators, and whatever the equation names is added to them. Every structure has that same count, which stay whole on the slab but are arranged anew, and its energy is taken against the layer alone, as its own search arranged it, which needn't be the lowest way. What is added can squeeze the spectators into the rest of a small cell, which can cost more than on a wide face at this coverage. Only a metal atom that is added, bare or in a complex, may bond to spectators, and not if one of its ligands is their like. Any other bond to one counts as another species, and so as another step. Whether such a layer would form, or last at a process's temperature, isn't tested here.", "the_layer_alone_in_rev-vdW-DF2": {"copies_by_their_bonds": {"Cl to 2 Al": 8, "Cl to 1 Al": 4}, "it_rebuilds_the_face": "It moves atoms of the slab by up to about 0.8 Å."}, "known_errors": ["Against 9 binding energies of H, O and small molecules on Ru, Rh and Ir, derived from measurements, the mean absolute error was 0.33 eV (29% of the mean size) in rev-vdW-DF2, 0.49 (43%) in r²SCAN+rVV10, 0.33 (29%) in optB88-vdW and 0.29 (25%) in RPBE. In rev-vdW-DF2, all of them were too strong. RPBE's error is mostly that of NH₃ and two alkanes, which it binds too weakly or not at all. In rev-vdW-DF2, 7 differences between them of over 0.2 eV (0.61 on average) were 25% off, and 100% had the right sign. So rev-vdW-DF2 missed our pass mark (0.2 eV and 25%, with differences under 50% off and 85% right in sign). Trends between faces are barely tested. No measured case had a halogen, a precursor or a large ligand, or was on Mo or a compound.", "In all 26 whole reactions that were checked against tabulated enthalpies (of metal halides, carbonyls and RuO₄), all four methods put the way from the gaseous precursor to the film too far uphill, by a mean 1.6 to 1.9 eV a molecule (47% to 57% of the mean size). Their spread doesn't show this error, and how it's shared among the steps is unknown.", "That check is of clean faces. Among spectators only two values were checked, water's binding among O on Ru and CO's barrier to burning among O on Rh (with 0.44 of a layer, against the measured 0.5), and the mean absolute error was 0.18 eV (20% of the mean size) in rev-vdW-DF2, 0.33 (37%) in r²SCAN+rVV10, 0.18 (21%) in optB88-vdW and 0.27 (30%) in RPBE. These are too few for a pass.", "A lower arrangement may exist. A fragment that is no step's reactant has seldom had such a start.", "Of 161 random states and tops on covered faces, a search twice as long from another seed found one lower by over 0.1 eV for 29 (18%), by 1.12 eV at most, and only a higher one for 25. It found one for 1 of the 2 that had none.", "In 14 random cases with no spin in the narrower cells, VASP's r²SCAN+rVV10 gave the saddles' heights over their two ends within 0.008 eV of this program's on average (1.0% of their mean size), and 0.04 eV at worst."], "search": "The learned potential PET-MAD relaxed 112 starts, and then 96 changes to the lowest. The starts brought the free molecule down onto the layer or into a hole in it, or took its poses from the clean face, so a lower form may lie behind a barrier. Some were set aside, as it broke up (5 starts); one of the slab's atoms left its site (4 starts). Another learned potential relaxed the lowest again. DFT relaxed 6 of the proposed structures.", "reaction": "AlI3(g) → AlI3*", "its_energy_eV": {"covered": {"rev-vdW-DF2": -1.03, "r²SCAN+rVV10": -0.97, "optB88-vdW": -1.27, "RPBE": 0.36, "range": "1.63 eV, 180% of their mean size (0.30 eV without RPBE)", "signs": "differ, but only by RPBE's"}, "clean": {"rev-vdW-DF2": -2.18, "r²SCAN+rVV10": -2.13, "optB88-vdW": -2.28, "RPBE": -1.3}}, "rise_from_the_clean_face_eV": {"rev-vdW-DF2": 1.15, "r²SCAN+rVV10": 1.16, "optB88-vdW": 1.01, "RPBE": 1.65, "range": "0.64 eV, 52% of their mean size (0.15 eV without RPBE)", "signs": "agree"}, "entrance": {"about": "A rough estimate of what it costs to get through the layer. PET-MAD pressed the molecule through the layer onto the slab and lifted it off in several ways, and DFT relaxed only the highest point of the lowest one or two, with the height of its centre held and springs that keep its bonds from stretching far, which can raise it. A point whose layer then moved by over 0.8 Å is passed over, so the easiest way in may be lower. It lay 3.2 Å from the slab. That is no saddle, it includes any rearranging of the layer, and the factor has no entropy. The layer moved by up to 0.3 Å in that relaxation, so a point further in may lie higher.", "above_the_free_molecule_eV": {"r²SCAN+rVV10": 0.36, "optB88-vdW": 0.02, "RPBE": 2.11, "signs": "too near zero to tell"}, "°C": [200, 300, 400], "log10_Boltzmann_factor": {"rev-vdW-DF2": [-1.8, -1.5, -1.3], "r²SCAN+rVV10": [-3.8, -3.1, -2.7], "optB88-vdW": [-0.2, -0.1, -0.1], "RPBE": [-22.5, -18.5, -15.8], "range": [22.3, 18.4, 15.7], "range_without_RPBE": [3.6, 3.0, 2.6]}}, "in_rev-vdW-DF2": {"bonded": "I to 1 Al; Al to a spectator's Cl", "bonded_on_the_clean_face": "Al to 1 Al; I to 1 Al (×2)", "bonds_to_the_slab_Å": {"I2–Al(s)": [2.86]}, "own_bonds_Å": {"Al1–I2": 2.64, "Al1–I3": 2.49, "Al1–I4": 2.48}, "bader_charge_e": 0.12, "bader_charges_e": {"Al1": 2.13, "I2": -0.67, "I3": -0.67, "I4": -0.67}, "work_function_eV": {"the_layer_alone": 5.41, "with_it": 5.57}, "wavenumbers_cm-1": "19 22 26 43 47 62 76 81 130 270 332 395", "to_the_nearest_spectators_Å": ["Al1–Cl(l) 2.27", "I2–Cl(l) 3.44", "I3–Cl(l) 3.82"], "structure_Å": "Al1 0.00 0.00 3.80; I2 -1.37 -1.86 2.52; I3 -1.55 1.61 4.90; I4 1.77 -1.10 5.16; Al(s) -1.35 -1.33 -0.29; Cl(l) 1.00 1.06 2.05; Cl(l) -4.08 -3.46 1.14; Cl(l) -2.73 2.49 1.38"}, "notes": ["AlI3* is bound differently on the clean face (Al to 1 Al; I to 1 Al (×2)), so the two faces' values are of unlike states."], "doubts": ["Some of these results are doubtful; see the notes after them."], "notes_on_the_results": {"doubts": ["AlI3*, with the layer, moves an atom of the slab by about 0.99 Å, so it doesn't simply lie on the face as that was cut.", "In rev-vdW-DF2 1 of 5 starts of AlI3* on the clean face didn't stay as they were. The lowest of those became AlI2* + I*, 0.08 eV above the given state, which may be short-lived."]}, "run_times": ["a search for a fragment's layers with the learned potential PET-MAD (108 atoms): 1,717 s on 16 vCPUs (AMD EPYC).", "anneals by molecular dynamics, and relaxations with a learned potential, and not DFT (100 atoms): 121 s on one shared H100.", "relaxations with a learned potential, and not DFT, 2 runs (100 to 104 atoms): 1 s each on one shared H100.", "rev-vdW-DF2 relaxation of a slab in our DFT code, 11 runs (100 to 104 atoms): 110 to 527 s each on 16 vCPUs (AMD EPYC, Intel Xeon).", "rev-vdW-DF2 single point on a slab in our DFT code, with a search for lower electronic states, 7 runs (100 to 104 atoms): 59 to 807 s each on 16 vCPUs (AMD EPYC, Intel Xeon).", "a search for a fragment's poses with the learned potential PET-MAD (92 atoms): 682 s on 16 vCPUs (AMD EPYC).", "a search for a fragment's poses among spectators with the learned potential PET-MAD (104 atoms): 1,235 s on 16 vCPUs (Intel Xeon).", "r²SCAN+rVV10 single point on a slab in our DFT code, with a search for lower electronic states, 4 runs (100 to 104 atoms): 161 to 444 s each on 16 vCPUs (AMD EPYC, Intel Xeon).", "optB88-vdW single point on a slab in our DFT code, with a search for lower electronic states, 4 runs (100 to 104 atoms): 49 to 161 s each on 16 vCPUs (AMD EPYC, Intel Xeon).", "RPBE single point on a slab in our DFT code, with a search for lower electronic states, 4 runs (100 to 104 atoms): 34 to 56 s each on 16 vCPUs (AMD EPYC).", "rev-vdW-DF2 force constants of an adsorbate by finite differences in our DFT code (104 atoms): 658 s on 16 vCPUs (AMD EPYC).", "rev-vdW-DF2 relaxation with a molecule's height held in our DFT code, with the learned potential PET-MAD choosing the steps, 2 runs (104 atoms): 145 to 625 s each on 16 vCPUs (AMD EPYC)."]}